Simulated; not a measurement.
{"formula": "MoSe2", "space_group": "P6_3/mmc", "property": "a dopant's or impurity's charge states, levels and formation energy", "of": {"defect": "interstitial As"}, "series": ["Guests between the atoms in MoSe2 (P6_3/mmc)", "As between the atoms in different crystals"], "results": {"r²SCAN+rVV10": {"method": {"name": "r²SCAN+rVV10 supercell at one k-point, searched from several starting structures in PBEsol, corrected for its size, and set against HSE06's band edges, with the energies of the states that are stable or nearly so from a larger supercell of 114 atoms at four k-points", "program": "VASP 6.6.1 for the supercells and the alignment of the band edges, and our DFT code for the host's permittivities, gap in HSE06 and competing phases, with our own scripts for the search, the relaxations and the size correction", "known_error": "As it's run here, against 10 measured levels of interstitials (all in Si or Ge), this method was 0.08 eV off on average, or 7% of the gap (18% at worst), where guessing mid-gap is 27% off. Any that it didn't find in the gap (2) count as at its edge. That passed our mark. The tests of the method as it's run here weren't blind: the calculation, and our rules for which values count, were refined after results on those cases had been seen, though nothing was fitted to them. Formation energies were checked only for 8 interstitial 3d metals in Si, and were 0.43 eV (16%) from measured ones on average, and mostly too low.", "formation_energies": "They are VASP's, all lowered by 0.03 eV, which is our DFT code's difference from it on single points at a charge of −1, each with its own elements. That is because VASP's PAW files here are lighter."}, "values": {"host_band_gap_in_HSE06_eV": 1.39, "stable_charges": [3, 2, 1, -1], "further_charges_may_be_stable": true, "transition_levels": [{"charges": "+3/+2", "above_valence_band_eV": 0.01, "below_conduction_band_eV": 1.38}, {"charges": "+2/+1", "above_valence_band_eV": 0.36, "below_conduction_band_eV": 1.04}, {"charges": "+1/-1", "above_valence_band_eV": 0.39, "below_conduction_band_eV": 1.0}], "formation_energy_with_fermi_level_at_valence_band_top_eV": {"+3": 3.28, "+2": 3.29, "+1": 3.64, "0": 4.12, "-1": 4.43}, "formation_energy_with_fermi_level_in_mid_gap_eV": 3.73, "growth_for_these_energies": {"favours_the_defect": "most", "chemical_potentials_from_elements_at_0_K_eV": {"As": 0.0}, "in_equilibrium_with": ["elemental As"]}, "unpaired_electrons": {"+3": 0, "+2": 1, "+1": 2, "-1": 0}}, "bader_charges": {"method": "Bader's partition of r²SCAN+rVV10's density in our DFT code, on VASP's structures and spins, in units of e. They are usually much smaller than formal charges.", "by_the_cell's_charge": {"+3": {"guest": 0.79, "nearest_neighbours": [{"element": "Se", "count": 6, "mean_charge": -0.53, "in_the_perfect_crystal": -0.53}]}, "+2": {"guest": 0.62, "nearest_neighbours": [{"element": "Se", "count": 6, "mean_charge": -0.53, "in_the_perfect_crystal": -0.53}]}, "+1": {"guest": 0.48, "nearest_neighbours": [{"element": "Se", "count": 6, "mean_charge": -0.53, "in_the_perfect_crystal": -0.53}]}, "−1": {"guest": -0.18, "nearest_neighbours": [{"element": "Mo", "count": 3, "mean_charge": 0.99, "in_the_perfect_crystal": 1.07}, {"element": "Se", "count": 1, "mean_charge": -0.37, "in_the_perfect_crystal": -0.53}]}}}, "second_code": {"method": "Our DFT code repeated the stable states in r²SCAN+rVV10 as single points on VASP's structures and spins, with its own PAW files and its own energies of the elements. It then searched each for a lower electronic state, with the spin free and the atoms held. The structures, the band edges, any change in a larger supercell and any hydrogen-like estimate are taken from the first calculation, so those aren't checked.", "levels_above_valence_band": {"(+3/+2)": {"VASP_eV": 0.01, "dft_eV": 0.02, "difference_as_percent_of_the_gap": 1.1}, "(+2/+1)": {"VASP_eV": 0.36, "dft_eV": 0.37, "difference_as_percent_of_the_gap": 0.8}, "(+1/−1)": {"VASP_eV": 0.39, "dft_eV": 0.4, "difference_as_percent_of_the_gap": 0.1}}, "formation_energy_from_the_elements_in_mid_gap": {"VASP_eV": 3.77, "dft_eV": 3.73, "difference_as_percent": -0.9}, "search_by_charge": {"+3": "It found no state more than 0.05 eV lower.", "+2": "It found no state more than 0.05 eV lower.", "+1": "It found no state more than 0.05 eV lower.", "−1": "It found no state more than 0.05 eV lower."}}, "g0w0": {"method": "Our DFT code ran G₀W₀ from r²SCAN, without spin–orbit coupling, on the host's own cell, with a k-mesh of 5×5×2, and on the defect's closed shells, with the supercell's 54 sites and one k-point. A closed shell's quasiparticle gives the level with the atoms held, and our own code corrects that for the cell's size, taking its charge as a point. It also adds the change that treating the layers as dielectric slabs makes to r²SCAN+rVV10's level in that cell. VASP's energy of the relaxation that follows is added where an electron leaves, and subtracted where one arrives. A level that takes several electrons at once is the mean of its steps. These levels weren't converged in the cell's size or checked against measurements, and a d or f level can depend strongly on the functional from which G₀W₀ starts.", "host's_gap_eV": 1.3, "levels": {"(+3/+2)": {"r²SCAN+rVV10's_level_as_percent_of_HSE06's_gap": 1, "G₀W₀'s_level_above_its_valence_band_eV": -0.18, "as_percent_of_its_gap": -14, "steps": [{"from_charge": 3, "to_charge": 2, "G₀W₀'s_level_with_the_atoms_held_eV": -0.14, "r²SCAN+rVV10's_relaxation_energy_eV": 0.03, "change_in_a_larger_supercell_eV": -0.01}]}}}}, "HSE06": {"method": {"name": "HSE06 supercell at one k-point, with the atoms relaxed from where r²SCAN+rVV10 left them after a search in PBEsol, and corrected for its size, with r²SCAN+rVV10's changes of energy in a larger supercell of 114 atoms at four k-points", "program": "Our DFT code, after the semilocal runs in VASP 6.6.1, with our own scripts for the search, the relaxations and the size correction", "known_error": "As it's run here, against 9 measured levels of interstitials (all in Si or Ge), this method was 0.13 eV off on average, or 12% of the gap (28% at worst), where guessing mid-gap is 26% off. Any that it didn't find in the gap (2) count as at its edge. That missed our pass mark, since it lacked over a fifth of the levels. It gave no value for 1 more. The tests of the method as it's run here weren't blind: the calculation, and our rules for which values count, were refined after results on those cases had been seen, though nothing was fitted to them."}, "values": {"host_band_gap_eV": 1.41, "stable_charges": [2, 0, -1], "transition_levels": [{"charges": "+2/0", "above_valence_band_eV": 0.18, "below_conduction_band_eV": 1.24}, {"charges": "0/-1", "above_valence_band_eV": 0.45, "below_conduction_band_eV": 0.96}], "capture_of_a_carrier": {"charge_before": 0, "captures": "electron", "zero_phonon_line_eV": 0.96, "relaxation_energy_eV": 0.01, "mean_phonon_energy_meV": null, "huang_rhys_factor": null, "classical_barrier_to_nonradiative_capture_eV": null, "emission_peak_if_radiative_eV": 0.94, "emission_width_at_300_K_eV": 0.07}}}, "DD-RSH-CAM": {"method": {"name": "DD-RSH-CAM supercell at one k-point, with the atoms relaxed from where r²SCAN+rVV10 left them after a search in PBEsol, and corrected for its size, with r²SCAN+rVV10's changes of energy in a larger supercell of 114 atoms at four k-points", "program": "Our DFT code, after the semilocal runs in VASP 6.6.1, with our own scripts for the search, the relaxations and the size correction", "known_error": "As it's run here, against 9 measured levels of interstitials (all in Si or Ge), this method was 0.23 eV off on average, or 20% of the gap (54% at worst), and mostly too high, where guessing mid-gap is 26% off. Any that it didn't find in the gap (2) count as at its edge. That missed our pass mark, since it lacked over a fifth of the levels. It gave no value for 1 more. The tests of the method as it's run here weren't blind: the calculation, and our rules for which values count, were refined after results on those cases had been seen, though nothing was fitted to them."}, "values": {"host_band_gap_eV": 1.38, "stable_charges": [2, 0, -1], "transition_levels": [{"charges": "+2/0", "above_valence_band_eV": 0.21, "below_conduction_band_eV": 1.17, "doubt": "One of its states may have a widely spread carrier, so it is less sure"}, {"charges": "0/-1", "above_valence_band_eV": 0.45, "below_conduction_band_eV": 0.93, "doubt": "Its hole may be widely spread, which in so small a cell makes it too deep"}]}}}, "agreement": "The functionals r²SCAN+rVV10, HSE06 and DD-RSH-CAM agree that this defect can turn positive (a donor level) or negative (an acceptor level), but not on its charges: in r²SCAN+rVV10 it is stable at a charge of +3, +2, +1 and −1; in HSE06 and DD-RSH-CAM at +2, 0 and −1. A level counts here however deep it is, and needn't dope the crystal. Further charges may be stable in r²SCAN+rVV10. Of the levels that can be compared, (+2/0) differs most: HSE06 and DD-RSH-CAM put it 13% and 15% of the way up their gaps, and differ by 2% of the gap. These results aren't independent: the hybrids start from r²SCAN+rVV10's structures and spins, or from each other's, and try no other charge, and r²SCAN+rVV10 takes HSE06's band edges.", "formation_energy_from_the_elements_in_mid_gap": {"about": "The guest comes from its element at 0 K, and any atom that it replaces returns to its own, so no compound limits their chemical potentials. The Fermi level is in the middle of HSE06's gap, and each method has its own lowest charge there. The elements have r²SCAN's structures and magnetic orders in each method, but for weak moments and moves worth under 0.05 eV, and any change that r²SCAN found in a larger supercell is added in each. Unless it's noted otherwise, the r²SCAN and rev-vdW-DF2 values are VASP's, shifted by our DFT code's difference from it on single points in r²SCAN. The HSE06 value comes from the same code and supercells as its levels, with no dispersion forces. The rev-vdW-DF2 value comes from single points in VASP on r²SCAN's structures and spins, at each charge within 0.5 eV of the lowest in r²SCAN. HSE06's and rev-vdW-DF2's formation energies haven't been checked against measurements.", "r²SCAN+rVV10": {"program": "VASP, shifted towards our DFT code", "charge": -1, "energy_eV": 3.73}, "HSE06": {"program": "our DFT code", "charge": -1, "energy_eV": 3.66, "by_charge_with_fermi_level_at_valence_band_top_eV": {"+2": 3.56, "0": 3.92, "−1": 4.37}}, "rev-vdW-DF2": {"program": "VASP, shifted towards our DFT code", "charge": -1, "energy_eV": 3.59}, "agreement": {"on_the_sign": "they agree", "spread_eV": 0.14, "spread_as_percent_of_the_mean_size": 4}}, "explaining_quantities": {"about": "These are for the first supercell, and the charges that came out stable, except those whose energy is only an estimate. Each functional relaxes from the last one's structure, and stops once it's predicted to gain under 8 meV more (16 in r²SCAN, after its first step), so distances may be a few hundredths of an Å off its own minimum, or still the last one's. One k-point can split bonds that should be equal, by as much as 6% for a soft centre in a narrow gap, and so a splitting of that size doesn't show a real distortion. A guest's move off its site may be false too. Orbitals are Kohn–Sham ones at the supercell's one k-point, which misses the band edges, and count from that functional's own valence-band top with no correction for the cell's charge, so they aren't transition levels. The nearest atoms needn't all be bonded.", "host_band_edges_on_r²SCAN+rVV10's_structure_with_the_mean_potentials_aligned": {"r²SCAN+rVV10": {"valence_band_top_eV": 0.0, "conduction_band_bottom_eV": 0.98}, "HSE06": {"valence_band_top_eV": -0.24, "conduction_band_bottom_eV": 1.15}}, "host_static_permittivity_in_r²SCAN_principal_values": [6.8, 16.4, 16.4], "r²SCAN+rVV10": {"moments_and_shares": "within VASP's atomic spheres", "by_charge": {"+3": {"no_atom_moved_in_this_functional": true, "nearest_atoms_Å": {"Se": [2.57, 2.57, 2.57, 2.58, 2.58, 2.58]}, "largest_move_of_a_host_atom_Å": 0.11, "the_cell's_moment_μB": 0, "highest_filled_orbital": {"eV": -0.22, "percent_on_the_guest": 0}, "lowest_empty_orbital": {"eV": 0.33, "percent_on_the_guest": 18}}, "+2": {"nearest_atoms_Å": {"Se": [2.58, 2.58, 2.6, 2.6, 2.64, 2.64]}, "largest_move_of_a_host_atom_Å": 0.17, "the_cell's_moment_μB": 1, "moment_on_the_guest_μB": 0.25, "highest_filled_orbital": {"eV": 0.19, "percent_on_the_guest": 24}, "lowest_empty_orbital": {"eV": 0.4, "percent_on_the_guest": 16}}, "+1": {"nearest_atoms_Å": {"Se": [2.57, 2.58, 2.61, 2.62, 2.66, 2.66]}, "largest_move_of_a_host_atom_Å": 0.18, "the_cell's_moment_μB": 2, "moment_on_the_guest_μB": 0.43, "highest_filled_orbital": {"eV": 0.28, "percent_on_the_guest": 17}, "lowest_empty_orbital": {"eV": 0.65, "percent_on_the_guest": 20}}, "-1": {"nearest_atoms_Å": {"Se": [2.17], "Mo": [2.41, 2.41, 2.46]}, "largest_move_of_a_host_atom_Å": 1.49, "the_cell's_moment_μB": 0, "highest_filled_orbital": {"eV": 0.17, "percent_on_the_guest": 2}, "lowest_empty_orbital": {"eV": 1.23, "percent_on_the_guest": 0}}}}, "HSE06": {"moments_and_shares": "Hirshfeld's and Voronoi's, in our DFT code", "by_charge": {"+2": {"nearest_atoms_Å": {"Se": [2.57, 2.58, 2.59, 2.59, 2.66, 2.67]}, "largest_move_of_a_host_atom_Å": 0.17, "the_cell's_moment_μB": 1, "moment_on_the_guest_μB": 0.37, "highest_filled_orbital": {"eV": 0.13, "percent_on_the_guest": 30}, "lowest_empty_orbital": {"eV": 0.77, "percent_on_the_guest": 20}}, "0": {"nearest_atoms_Å": {"Se": [2.18], "Mo": [2.4, 2.41, 2.44]}, "largest_move_of_a_host_atom_Å": 1.46, "the_cell's_moment_μB": 1, "moment_on_the_guest_μB": 0.03, "highest_filled_orbital": {"eV": -0.11, "percent_on_the_guest": 0}, "lowest_empty_orbital": {"eV": 0.62, "percent_on_the_guest": 4}}, "-1": {"nearest_atoms_Å": {"Se": [2.17], "Mo": [2.4, 2.41, 2.47]}, "largest_move_of_a_host_atom_Å": 1.49, "the_cell's_moment_μB": 0, "highest_filled_orbital": {"eV": 0.12, "percent_on_the_guest": 4}, "lowest_empty_orbital": {"eV": 1.68, "percent_on_the_guest": 0}}}}, "DD-RSH-CAM": {"moments_and_shares": "Hirshfeld's and Voronoi's, in our DFT code", "by_charge": {"+2": {"nearest_atoms_Å": {"Se": [2.57, 2.57, 2.57, 2.57, 2.68, 2.68]}, "largest_move_of_a_host_atom_Å": 0.17, "the_cell's_moment_μB": 1, "moment_on_the_guest_μB": 0.35, "highest_filled_orbital": {"eV": 0.12, "percent_on_the_guest": 29}, "lowest_empty_orbital": {"eV": 0.8, "percent_on_the_guest": 19}}, "0": {"nearest_atoms_Å": {"Se": [2.18], "Mo": [2.4, 2.41, 2.45]}, "largest_move_of_a_host_atom_Å": 1.46, "the_cell's_moment_μB": 1, "moment_on_the_guest_μB": 0.03, "highest_filled_orbital": {"eV": -0.09, "percent_on_the_guest": 0}, "lowest_empty_orbital": {"eV": 0.6, "percent_on_the_guest": 4}}, "-1": {"nearest_atoms_Å": {"Se": [2.17], "Mo": [2.41, 2.41, 2.47]}, "largest_move_of_a_host_atom_Å": 1.49, "the_cell's_moment_μB": 0, "highest_filled_orbital": {"eV": 0.14, "percent_on_the_guest": 4}, "lowest_empty_orbital": {"eV": 1.66, "percent_on_the_guest": 0}}}}}, "structure": {"host": {"relaxed_in": "r²SCAN+rVV10", "relaxed_by": "our DFT code", "cell": {"a": 3.305, "c": 13.093}, "sites": [["Mo", "2c", "1/3", "2/3", 0.25], ["Se", "4f", "1/3", "2/3", 0.6234]], "starting_structure": "a calculated one from the Materials Project"}, "defect_in_r²SCAN+rVV10": {"supercell_vectors_Å": [[9.916, 0.0, 0.0], [4.958, 8.588, 0.0], [0.0, 0.0, 13.093]], "the_16_nearest_atoms_from_the_guest_by_charge_Å": {"+3": [["Se", 0.01, -1.92, 1.71], ["Se", -1.65, 0.97, 1.72], ["Se", -1.65, -0.96, -1.72], ["Se", 0.01, 1.93, -1.71], ["Se", 1.67, -0.96, -1.72], ["Se", 1.67, 0.97, 1.72], ["Mo", -1.66, -0.96, 3.35], ["Mo", -1.66, 0.97, -3.35], ["Mo", 1.67, -0.96, 3.35], ["Mo", 0.01, -1.92, -3.35], ["Mo", 0.0, 1.93, 3.35], ["Mo", 1.68, 0.97, -3.36], ["Se", -3.3, -1.9, 1.69], ["Se", -3.31, 1.92, -1.69], ["Se", 3.32, -1.9, 1.68], ["Se", 3.32, 1.91, -1.69]], "+2": [["Se", 0.01, -1.91, 1.73], ["Se", -0.01, 1.91, -1.73], ["Se", -1.65, 0.98, 1.75], ["Se", 1.66, -0.98, -1.75], ["Se", -1.68, -0.98, -1.78], ["Se", 1.68, 0.99, 1.77], ["Mo", -1.66, -0.95, 3.37], ["Mo", 1.67, 0.96, -3.37], ["Mo", 1.67, -0.95, 3.39], ["Mo", -1.66, 0.96, -3.39], ["Mo", 0.0, -1.92, -3.4], ["Mo", 0.0, 1.93, 3.4], ["Se", -3.3, 1.91, -1.7], ["Se", 3.31, -1.91, 1.7], ["Se", -3.31, -1.91, 1.7], ["Se", 3.31, 1.91, -1.7]], "+1": [["Se", 0.01, -1.9, 1.73], ["Se", 0.0, 1.91, -1.73], ["Se", -1.67, 0.99, 1.75], ["Se", 1.68, -0.98, -1.75], ["Se", -1.7, -0.99, -1.78], ["Se", 1.71, 1.0, 1.78], ["Mo", -1.67, -0.95, 3.37], ["Mo", 1.67, 0.95, -3.37], ["Mo", 1.67, -0.95, 3.38], ["Mo", -1.67, 0.95, -3.38], ["Mo", 0.01, 1.92, 3.39], ["Mo", 0.0, -1.92, -3.4], ["Se", 0.0, -3.81, -1.71], ["Se", -3.3, 1.91, -1.71], ["Se", 3.31, -1.91, 1.7], ["Se", 0.0, 3.82, 1.71]], "-1": [["Se", -0.01, 0.64, -2.08], ["Mo", -1.75, -0.98, 1.34], ["Mo", 1.75, -0.98, 1.34], ["Mo", 0.0, 2.04, 1.38], ["Se", 0.0, 0.01, 2.95], ["Se", -1.66, -2.81, -0.42], ["Se", 1.66, -2.81, -0.42], ["Se", 3.27, 0.02, -0.43], ["Se", -3.28, 0.01, -0.43], ["Se", 1.6, 2.89, -0.39], ["Se", -1.61, 2.89, -0.39], ["Mo", 0.0, -3.76, 1.22], ["Mo", -3.29, 1.93, 1.22], ["Mo", 3.3, 1.94, 1.22], ["Se", -1.65, -2.88, 2.93], ["Se", 1.64, -2.89, 2.93]]}}}, "notes": {"on all the methods": ["Charges from +3 to −3 were calculated, in a supercell of 54 atoms whose images lie 9.9 Å apart. There, at one mean-value k-point, away from Γ, VASP relaxed 108 defect structures with PBEsol, and then, with r²SCAN+rVV10, the best at each charge that the defect held. A relaxation stops, often at its first step in the second functional, once it is predicted to gain under 4 meV more in the first or 8 meV in the second (16 after its first step), and that gain is counted. One that runs out of steps may have up to 50 meV left. The size correction (after Kumagai and Oba) uses a static permittivity of 6.8 to 16.4 by axis. That correction takes the crystal as uniform, and served for the search's comparisons of sites, structures and spins in PBEsol and r²SCAN+rVV10, and for relaxation energies. For the formation energies and levels it was then replaced, in each functional and supercell, by a like correction for a Gaussian charge in a stack of dielectric slabs, one for each layer, with 0.6 Å of vacuum between them and the same overall permittivities. That includes a dipole across the nearest gap between layers, whose size was matched to the far atoms' potentials. None of the tests against measurements used the slabs. Of the structures in PBEsol, 60 began from random places, at charges of +3, +2, +1, 0 and −1, and 17 of these came to no usable end. Where PBEsol left other forms near the best there, the lowest few were relaxed in r²SCAN+rVV10 too. Last, eleven in PBEsol began from the best structure of a nearby charge. That stage found no clearly lower state that is counted.", "Only its likeliest places and some random ones were calculated, so a lower one may have been missed.", "A guest that takes a host atom's site, and leaves that atom between the others, can count as this defect too, but the search often misses such forms. The values aren't compared with those of the two as separate defects, which may cost less.", "Only the nearest neighbours are listed, so longer bonds may be left out.", "Every value leaves out spin–orbit coupling, which in r²SCAN+rVV10 hardly changes the host's gap.", "The host was relaxed with its symmetry kept. On a coarser k-mesh that both codes took, VASP's gap with the supercell's PAW files differs from our DFT code's in HSE06 by −0.001 eV (−0.1%), and in DD-RSH-CAM by +0.014 eV (+1.0%).", "DD-RSH-CAM's share of exact exchange comes from the electronic permittivity in r²SCAN, and wasn't made self-consistent. Fitted to the screening in the random-phase approximation on r²SCAN's bands, its inverse range is 1.35 Å⁻¹.", "The search can still miss a lower structure. In 91 settled defects of a random sample, twelve further random starting structures at each charge that they held lowered the least energy at some Fermi level by over 0.1 eV in 11, in r²SCAN's first supercell. The median of those falls was 0.4 eV (17% of the gap), and the largest 1.9 eV. Counting unstable charges too, 27 of 424 states fell by over 0.1 eV. This record's values include no such further random structures.", "To scale any error here, 0.1 eV is 7.2% of this crystal's gap in HSE06. The tests and other runs of ours that the methods' notes cite mostly used earlier builds of the programs."], "on r²SCAN+rVV10": ["Aligned by the mean electrostatic potential, HSE06's valence-band top lies 0.24 eV below r²SCAN+rVV10's, and its conduction-band bottom 0.18 eV above r²SCAN+rVV10's, whose gap is 0.98 eV with the supercell's settings. Unless it is said below, a deep level stays put while those edges move, so its depth changes by that edge's shift.", "With r²SCAN+rVV10, VASP also relaxed the states that are stable or nearly so in a larger supercell, of 114 atoms whose images lie 14.4 Å apart, and corrected them likewise. That changed their energies by −0.07 eV at +3, −0.08 eV at +2, −0.01 eV at +1, −0.08 eV at 0 and −0.10 eV at −1. In that cell they and the perfect crystal were last relaxed with four k-points in place of one, which by itself changed their energies by up to 0.01 eV, except that a state with a trapped or a widely spread carrier kept one, and takes that change from a state without it. The results include those changes, while the structures and the relaxation that follows a capture are the first cell's. Any other charge takes the change of the nearest one that was repeated. Counting from the valence-band top, the first cell alone gave (+3/+2) at 0.02 eV; (+2/+1) at 0.29 eV; (+1/−1) at 0.44 eV. A still larger cell might move the formation energy by up to as much again, either way.", "The level (+1/−1) takes more than one electron at once, but there the charge 0 lies 0.09 eV higher, so near that a negative U isn't shown.", "At a charge of −1, it has 1 Se at 2.17 Å and 3 Mo at 2.41 to 2.46 Å, and one Se atom has moved 1.5 Å away from it, and two Se have formed a bond of 2.54 Å. At a charge of +1, with two unpaired electrons and 65% of the atoms' spin on one As and four Mo, it has 6 Se at 2.57 to 2.66 Å. At a charge of +2, with one unpaired electron and 52% of the atoms' spin on one As and two Mo, it has 6 Se at 2.58 to 2.64 Å. At a charge of +3, it has 6 Se at 2.58 Å.", "The following capture's numbers are only for information, and aren't settled, since a carrier has a wide orbital, which so small a cell confines. At a charge of +1 the defect can capture an electron from the conduction-band bottom, which frees 0.91 eV. The atoms then rearrange, by 29.7 amu^½ Å in mass-weighted distance. An atom moves by 1.5 Å or more, even to the nearest copy of the final structure. Any error in HSE06's gap passes into these energies. This capture is at the level (+1/0), 0.48 eV above the valence-band top and 0.91 eV below the conduction-band bottom. That isn't among the levels above, since the state at a charge of 0 misses being stable by 0.09 eV where it comes nearest. In that state, with one unpaired electron and 55% of the atoms' spin on one Se and one Mo, it has 1 Se at 2.18 Å and 3 Mo at 2.40 to 2.44 Å, and one Se atom has moved 1.4 Å away from it, and two Se have formed a bond of 2.60 Å.", "Each layer's mean position in its plane was held, since in a supercell one defect can make whole layers slide, as it couldn't in a large crystal. That near the valence-band top, and at so high a charge, (+3/+2) may not lie in the gap at all, given the error of the correction for the cell's size. The search stops at a charge of +3, though the defect may have more electrons to lose. So a level may be missing, and the formation energy too high where the Fermi level is low.", "With the Fermi level at the valence-band top, the formation energy is 6.86 eV at a charge of −2 and 8.63 eV at −3. By these runs those charges are never stable, and in a larger cell the defect may not keep them.", "The size correction reaches 1.6 eV in the first supercell, so the energy at a charge of +3 is less sure. The level (+3/+2) lies inside r²SCAN's own valence band, and would leave the gap if it moved with that edge to HSE06's.", "The chemical potentials rest on energies at 0 K in r²SCAN+rVV10, by our DFT code, of the elements, the host and any competing phases, each relaxed within its symmetry and searched for lower magnetic states in small cells. Those phases were picked from lists of known and predicted crystals by earlier calculations and learned potentials' estimates, so one may have been missed. Unmeasured cells that seem to be only the host with a little of the guest weren't counted."], "on HSE06": ["Our DFT code then relaxed the perfect cell and eight of the defect's structures in HSE06, on the same lattice but without dispersion forces. The perfect cell's atoms moved by up to 0.02 Å, which gained 0.16 eV, and the defect's structures were given the same moves beforehand. The valence-band top and the gap of 1.41 eV are HSE06's by our DFT code for the crystal's own cell, whose atoms were relaxed likewise, but on a k-mesh and with its symmetry kept. That widened the gap by 0.02 eV.", "At each structure's end our DFT code searched for a lower electronic state, with the net spin free. The atoms were held in that search, so it can miss a state that is lower only once they have moved. For the states that count it found none more than 0.03 eV lower.", "With r²SCAN+rVV10, VASP also relaxed the states that are stable or nearly so in a larger supercell, of 114 atoms whose images lie 14.4 Å apart, and corrected them likewise. That changed their energies by −0.07 eV at +3, −0.08 eV at +2, −0.01 eV at +1, −0.08 eV at 0 and −0.10 eV at −1. In that cell they and the perfect crystal were last relaxed with four k-points in place of one, which by itself changed their energies by up to 0.01 eV, except that a state with a trapped or a widely spread carrier kept one, and takes that change from a state without it. HSE06 wasn't run in that cell, and its energies at those charges are given the same changes. Any other charge takes the change of the nearest one that was repeated.", "As the Fermi level rises through the gap, the defect's charge goes from +2 to 0, then −1. (+2/0) lies 0.18 eV above the valence-band top and 1.24 eV below the conduction-band bottom. It takes more than one electron at once (negative U), and there the charge +1 lies 0.15 eV higher. (0/−1) lies 0.45 eV above the valence-band top and 0.96 eV below the conduction-band bottom.", "Counting from the valence-band top, the study from r²SCAN+rVV10's energies, in HSE06's gap of 1.39 eV on r²SCAN's structure, has (+3/+2) at 0.01 eV; (+2/+1) at 0.36 eV; (+1/−1) at 0.39 eV.", "At a charge of −1, it has 1 Se at 2.17 Å and 3 Mo at 2.40 to 2.47 Å, and one Se atom has moved 1.5 Å away from it, and two Se have formed a bond of 2.56 Å. At a charge of 0, with one unpaired electron and 56% of the atoms' spin on one Se and one Mo, it has 1 Se at 2.18 Å and 3 Mo at 2.40 to 2.44 Å, and one Se atom has moved 1.5 Å away from it, and two Se have formed a bond of 2.62 Å. At a charge of +2, with one unpaired electron and 62% of the atoms' spin on one As and two Mo, it has 6 Se at 2.57 to 2.67 Å.", "The defect's own relaxation in HSE06 gained 0.02 eV at +3, 0.04 eV at +2, 0.01 eV at +1, 0.01 eV at 0, 0.02 eV at −1, 0.01 eV at −2 and 0.02 eV at −3.", "At a charge of 0 the defect can capture an electron from the conduction-band bottom, which frees 0.96 eV. The atoms then move, by 2.8 amu^½ Å in mass-weighted distance, and give 0.01 eV to phonons, so the emission peaks at 0.94 eV. They relax too little within the cell for the phonons' energy to be told from noise, but by a classical estimate the band is 0.07 eV wide at half its height at 300 K. As it came, that energy is 41 meV, for a Huang–Rhys factor of 0.4, which is only for information. The two states' parabolas cross 15.0 eV up, which is the classical barrier to capture without light. Any error in HSE06's gap passes into these energies. With so little relaxation the barrier can't be told from noise either. This hybrid's light, as it's calculated here, wasn't checked against measurement. This capture's relaxation rests on one k-point in the first supercell, and has no usable check on more. ", "Each layer's mean position in its plane was held, since in a supercell one defect can make whole layers slide, as it couldn't in a large crystal. That near the valence-band top, and at so high a charge, (+2/0) may not lie in the gap at all, given the error of the correction for the cell's size.", "The search can miss holes that are trapped on separate anions, and the hybrid was given a further start for them only where its notes say so, on one choice of atoms. So a state with several holes may lie lower than any here, by some tenths of an eV or more, which would move or add levels on the valence band's side."], "on DD-RSH-CAM": ["Our DFT code then relaxed the perfect cell and eight of the defect's structures in DD-RSH-CAM, on the same lattice but without dispersion forces. The perfect cell's atoms moved by up to 0.02 Å, which gained 0.14 eV, and the defect's structures were given the same moves beforehand. The valence-band top and the gap of 1.38 eV are DD-RSH-CAM's by our DFT code for the crystal's own cell, whose atoms were relaxed likewise, but on a k-mesh and with its symmetry kept. That widened the gap by 0.02 eV. DD-RSH-CAM's share of exact exchange falls from 100% at short range to 8% at long range, which is the inverse of the crystal's electronic permittivity, and is half way between at 0.4 Å. Where a band edge is made of d levels whose shell isn't full, DD-RSH-CAM's gap can be far too wide: by 1 to 3 eV in the monoxides from MnO to NiO (Liu et al., 2020, J. Phys.: Condens. Matter 32, 015502). In our tests it is 0.7 eV too wide in TiO₂, whose shell is empty, and in LiCoO₂, whose cobalt has no moment, it is 6.5 eV where HSE06 gives 4.2.", "A carrier is widely spread in the hybrid. In so small a cell such a hole's exchange with itself and the size correction tend to make its level too deep, and it may really be shallow.", "At each structure's end our DFT code searched for a lower electronic state, with the net spin free. The atoms were held in that search, so it can miss a state that is lower only once they have moved. For the states that count it found none more than 0.03 eV lower.", "With r²SCAN+rVV10, VASP also relaxed the states that are stable or nearly so in a larger supercell, of 114 atoms whose images lie 14.4 Å apart, and corrected them likewise. That changed their energies by −0.07 eV at +3, −0.08 eV at +2, −0.01 eV at +1, −0.08 eV at 0 and −0.10 eV at −1. In that cell they and the perfect crystal were last relaxed with four k-points in place of one, which by itself changed their energies by up to 0.01 eV, except that a state with a trapped or a widely spread carrier kept one, and takes that change from a state without it. DD-RSH-CAM wasn't run in that cell, and its energies at those charges are given the same changes. Any other charge takes the change of the nearest one that was repeated.", "As the Fermi level rises through the gap, the defect's charge goes from +2 to 0, then −1. (+2/0) lies 0.21 eV above the valence-band top and 1.17 eV below the conduction-band bottom. It takes more than one electron at once (negative U), and there the charge +1 lies 0.11 eV higher. (0/−1) lies 0.45 eV above the valence-band top and 0.93 eV below the conduction-band bottom.", "Counting from the valence-band top, the study from r²SCAN+rVV10's energies, in HSE06's gap of 1.4 eV, has (+3/+2) at 0.01 eV; (+2/+1) at 0.36 eV; (+1/−1) at 0.39 eV. That puts (+3/+2) 1.38 eV, (+2/+1) 1.04 eV and (+1/−1) 1.00 eV below HSE06's conduction-band bottom.", "At a charge of −1, it has 1 Se at 2.17 Å and 3 Mo at 2.41 to 2.47 Å, and one Se atom has moved 1.5 Å away from it, and two Se have formed a bond of 2.56 Å. At a charge of 0, with one unpaired electron and 55% of the atoms' spin on one Se and one Mo, it has 1 Se at 2.18 Å and 3 Mo at 2.40 to 2.45 Å, and one Se atom has moved 1.5 Å away from it, and two Se have formed a bond of 2.62 Å. At a charge of +2, with one unpaired electron and 62% of the atoms' spin on one As and two Mo, it has 6 Se at 2.57 to 2.68 Å.", "The defect's own relaxation in DD-RSH-CAM gained 0.01 eV at +3, 0.03 eV at +2, 0.01 eV at +1, 0.01 eV at 0, 0.02 eV at −1, 0.01 eV at −2 and 0.01 eV at −3. At a charge of 0 a carrier has a wide orbital, which in so small a cell gains up to 0.14 eV too much by exchange with itself, so it may be bound that much less.", "The following capture's numbers are only for information, and aren't settled, since a carrier has a wide orbital, which so small a cell confines. At a charge of 0 the defect can capture an electron from the conduction-band bottom, which frees 0.93 eV. The atoms then move, by 2.8 amu^½ Å in mass-weighted distance, and give 0.01 eV to phonons, so the emission peaks at 0.92 eV. They relax too little within the cell for the phonons' energy to be told from noise, but by a classical estimate the band is 0.06 eV wide at half its height at 300 K. As it came, that energy is 38 meV, for a Huang–Rhys factor of 0.4, which is only for information. The two states' parabolas cross 14.4 eV up, which is the classical barrier to capture without light. Any error in DD-RSH-CAM's gap passes into these energies.", "Each layer's mean position in its plane was held, since in a supercell one defect can make whole layers slide, as it couldn't in a large crystal. That near the valence-band top, and at so high a charge, (+2/0) may not lie in the gap at all, given the error of the correction for the cell's size.", "The search can miss holes that are trapped on separate anions, and the hybrid was given a further start for them only where its notes say so, on one choice of atoms. So a state with several holes may lie lower than any here, by some tenths of an eV or more, which would move or add levels on the valence band's side."]}, "run_times": ["HSE06 single point, with a search for lower states, in our DFT code, 2 runs (54 to 55 atoms): 184 to 351 s each on 8 vCPUs (AMD EPYC, Intel Xeon).", "HSE06 relaxation, with a search for lower states, in our DFT code, 9 runs (54 to 55 atoms): 194 to 5,701 s each on 8 vCPUs (AMD EPYC, Intel Xeon).", "HSE06 band edges of the host in our DFT code (6 atoms): 7 s on 16 vCPUs (AMD EPYC).", "HSE06 relaxation of the host's own cell in our DFT code (6 atoms): 10 s on 8 vCPUs (AMD EPYC).", "HSE06 band edges of the host in our DFT code (6 atoms): 25 s on 8 vCPUs (Intel Xeon).", "DD-RSH-CAM single point, with a search for lower states, in our DFT code, 2 runs (54 to 55 atoms): 244 to 367 s each on 8 vCPUs (AMD EPYC, Intel Xeon).", "DD-RSH-CAM relaxation, with a search for lower states, in our DFT code, 9 runs (54 to 55 atoms): 278 to 5,536 s each on 8 vCPUs (AMD EPYC, Intel Xeon).", "DD-RSH-CAM band edges of the host in our DFT code (6 atoms): 7 s on 16 vCPUs (AMD EPYC).", "DD-RSH-CAM relaxation of the host's own cell in our DFT code (6 atoms): 13 s on 8 vCPUs (AMD EPYC).", "DD-RSH-CAM band edges of the host in our DFT code (6 atoms): 30 s on 8 vCPUs (Intel Xeon).", "HSE06 single point of a reference in our DFT code (2 atoms): 28 s on 8 vCPUs (AMD EPYC).", "r²SCAN+rVV10 single point, with a search for lower states, in our DFT code, 5 runs (54 to 55 atoms): 93 to 126 s each on 8 vCPUs (AMD EPYC).", "r²SCAN+rVV10 single point of a reference in our DFT code (2 atoms): 7 s on 8 vCPUs (Intel Xeon).", "G₀W₀ of the host in our DFT code (6 atoms): 16 s on 16 vCPUs (AMD EPYC).", "G₀W₀ of a doped supercell in our DFT code (55 atoms): 72 s on 16 vCPUs (AMD EPYC)."]}